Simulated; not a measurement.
{"formula": "HgCd3Se4", "space_group": "P-43m", "property": "electric field gradients and quadrupole couplings", "method": {"name": "r²SCAN+rVV10", "program": "dft", "known_error": "In our tests on 74 crystals, 83 quadrupole couplings of various elements lay typically 10% from the measured ones, and within 25% four times in five, though small ones can be far off."}, "notes": ["The gradients are for atoms at rest. Vzz is the tensor's principal value of largest size.", "Spin–orbit coupling is left out, which can move the gradients at and beside Hg. In our tests it moved some heavy elements' by next to nothing, and Bi's in Bi₂Se₃ by over half.", "The remaining notes are on the crystal's structure and ground state.", "Without spin–orbit coupling, a narrow gap in r²SCAN+rVV10 of a compound of Sb, Te, Hg or Tl can be too wide as well as too narrow.", "With spin–orbit coupling a gap in r²SCAN+rVV10 is usually too narrow, so it needn't be nearer the real one than the gap without."], "structure": {"cell": {"a": 6.113}, "sites": [["Hg", "1a", 0, 0, 0], ["Cd", "3c", 0, 0.5, 0.5], ["Se", "4e", 0.2516, 0.2516, 0.2516]], "relaxed_in": "r²SCAN+rVV10", "starting_structure": "a calculated one from the Alexandria database"}, "values": {"sites": {"Hg": {"Vzz_1e21_V_per_m2": 0.0}, "Cd": {"Vzz_1e21_V_per_m2": -0.4, "asymmetry": 0.0, "Vzz_axis": "along ⟨100⟩"}, "Se": {"Vzz_1e21_V_per_m2": 5.46, "asymmetry": 0.0}}}, "ground_state": {"method": "r²SCAN+rVV10", "program": "dft", "energy_above_hull_meV_per_atom": 9, "magnetic_order": "none"}, "run_times": {"this_property": ["r²SCAN+rVV10 single point with electric field gradients (8 atoms, 256 k-points): 15 s on 4 vCPUs (Intel Xeon)."]}}